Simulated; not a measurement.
{"material": "amorphous CaSiO₃ on GaN", "family": "amorphous insulators on GaN and silicon carbide", "design": {"channel": "GaN", "host": "Si", "guest": "Ca", "share": 0.5, "nitrogen": 0}, "what": "one periodic stack of amorphous CaSiO₃ and GaN(0001), with two interfaces", "formula": "Ca24Ga120H18N120O81Si24", "method": "Quenched from the melt with the learned potential PET-MAD, and partly relaxed in r²SCAN with the channel's inner planes held. The barriers use this stack's line-up, HSE06 edges for the channel, and dielectric-dependent PBE0 edges for the vibrating glass. The channel is two mirrored halves, whose backs are capped with hydrogen and face each other across a gap.", "check_against_measurements": {"summary": "Barriers for holes were compared with 18 photoemission values from three groups, mostly of simple oxides on GaN. A change of insulator within one group's values was 0.63 eV off, against 1.03 eV for predicting no change, but among the metal oxides alone it was hardly better than predicting no change. Barriers for electrons failed the same check (1.6 eV off, no better than no change), and oxynitrides, the interface's own dipole and the other properties are unchecked.", "properties": {"barrier for holes": {"bar": "missed, with an error in a change of 0.63 eV, where 0.5 was allowed and predicting no change gives 1.03", "least_change_taken_as_resolved": "0.65 eV"}}, "failed": {"barrier for electrons": "an error in a change of 1.63 eV, against a bar of 0.50 and 1.60 for predicting no change"}}, "known_limit": "Against 12 measured cases on GaN and SiC, ten of this method's conduction edges were within about 0.8 eV, as often high as low. MgO's was about 3 eV too low, and that of an oxide of Al and Ti 1.5 eV too high. So a change in the barrier for electrons between insulators was no better than predicting none.", "caveats": ["By our own rule, a cell is partly crystallised if its cations' strongest Bragg peak is over half a perfect crystal's. Glassy ones have 0.15 to 0.4 of it, and some lie between.", "The hybrid's gaps of these glasses can miss those of real films by about 2 eV either way. Silica's is 9.9 eV against a measured 8.9 (Afanas'ev and Stesmans, 2000), and MgO's barriers on GaN are 2.3 eV for holes and 0.1 for electrons, against a measured 1.2 and 2.8 (Supardan and colleagues, 2019)."], "against_photoemission": "This very pair wasn't compared. In the check's SiO₂ on GaN, the barrier for holes is within 0.1 eV of the median of 2 series of measurements (whose values span 1.2 eV). This design may miss by another amount.", "quench_ps": 14.1, "partly_crystallised": false, "strongest_bragg_peak_of_the_cations": 0.217, "barriers_ev": {"electrons": 3.098, "holes": 1.093}, "r2scan_gap_at_one_k_point_ev": 1.575, "largest_force_left_ev_angstrom": 0.042, "structure_from_learned_potential": {"lattice_angstrom": [[9.567, 5.524, 0.0], [-9.567, 5.524, 0.0], [0.0, 0.0, 49.616]], "sites_fractional": [["Ga", 0.9987, 0.5052, 0.5637], ["Ga", 0.1617, 0.8373, 0.5655], ["Ga", 0.9966, 0.0031, 0.564], ["Ga", 0.1632, 0.3348, 0.5679], ["Ga", 0.3331, 0.6731, 0.566], ["Ga", 0.3278, 0.1656, 0.5641], ["Ga", 0.4992, 0.5044, 0.5585], ["Ga", 0.6611, 0.8357, 0.5638], ["Ga", 0.4981, 0.0014, 0.5653], ["Ga", 0.6727, 0.3383, 0.5677], ["Ga", 0.8264, 0.6676, 0.5678], ["Ga", 0.832, 0.1723, 0.564], ["N", 0.1665, 0.6725, 0.5532], ["N", 0.3308, 0.001, 0.5524], ["N", 0.1651, 0.1718, 0.5518], ["N", 0.3305, 0.5033, 0.5532], ["N", 0.4956, 0.835, 0.5509], ["N", 0.5009, 0.3351, 0.5547], ["N", 0.6646, 0.6706, 0.5513], ["N", 0.8299, 0.003, 0.5526], ["N", 0.6629, 0.1698, 0.5525], ["N", 0.8306, 0.5045, 0.5523], ["N", 0.9934, 0.8331, 0.5524], ["N", 0.0024, 0.3387, 0.5519], ["Ga", 0.1668, 0.6678, 0.5134], ["Ga", 0.333, 0.9991, 0.5131], ["Ga", 0.1662, 0.1678, 0.513], ["Ga", 0.3305, 0.5002, 0.5129], ["Ga", 0.4991, 0.8335, 0.5126], ["Ga", 0.5009, 0.3318, 0.513], ["Ga", 0.669, 0.6689, 0.5121], ["Ga", 0.8332, 0.0007, 0.513], ["Ga", 0.6659, 0.1669, 0.5133], ["Ga", 0.8327, 0.5007, 0.5134], ["Ga", 0.9989, 0.8327, 0.5134], ["Ga", 0.0009, 0.3341, 0.5131], ["N", 0.0, 0.5, 0.5002], ["N", 0.1667, 0.8333, 0.5002], ["N", 0.0, 0.0, 0.5002], ["N", 0.1667, 0.3333, 0.5002], ["N", 0.3333, 0.6667, 0.5002], ["N", 0.3333, 0.1667, 0.5002], ["N", 0.5, 0.5, 0.5002], ["N", 0.6667, 0.8333, 0.5002], ["N", 0.5, 0.0, 0.5002], ["N", 0.6667, 0.3333, 0.5002], ["N", 0.8333, 0.6667, 0.5002], ["N", 0.8333, 0.1667, 0.5002], ["Ga", 0.0, 0.5, 0.4608], ["Ga", 0.1667, 0.8333, 0.4608], ["Ga", 0.0, 0.0, 0.4608], ["Ga", 0.1667, 0.3333, 0.4608], ["Ga", 0.3333, 0.6667, 0.4608], ["Ga", 0.3333, 0.1667, 0.4608], ["Ga", 0.5, 0.5, 0.4608], ["Ga", 0.6667, 0.8333, 0.4608], ["Ga", 0.5, 0.0, 0.4608], ["Ga", 0.6667, 0.3333, 0.4608], ["Ga", 0.8333, 0.6667, 0.4608], ["Ga", 0.8333, 0.1667, 0.4608], ["N", 0.1667, 0.6667, 0.4479], ["N", 0.3333, 1.0, 0.4479], ["N", 0.1667, 0.1667, 0.4479], ["N", 0.3333, 0.5, 0.4479], ["N", 0.5, 0.8333, 0.4479], ["N", 0.5, 0.3333, 0.4479], ["N", 0.6667, 0.6667, 0.4479], ["N", 0.8333, 1.0, 0.4479], ["N", 0.6667, 0.1667, 0.4479], ["N", 0.8333, 0.5, 0.4479], ["N", 0.0, 0.8333, 0.4479], ["N", 1.0, 0.3333, 0.4479], ["Ga", 0.1667, 0.6667, 0.4085], ["Ga", 0.3333, 1.0, 0.4085], ["Ga", 0.1667, 0.1667, 0.4085], ["Ga", 0.3333, 0.5, 0.4085], ["Ga", 0.5, 0.8333, 0.4085], ["Ga", 0.5, 0.3333, 0.4085], ["Ga", 0.6667, 0.6667, 0.4085], ["Ga", 0.8333, 1.0, 0.4085], ["Ga", 0.6667, 0.1667, 0.4085], ["Ga", 0.8333, 0.5, 0.4085], ["Ga", 0.0, 0.8333, 0.4085], ["Ga", 1.0, 0.3333, 0.4085], ["N", 0.0, 0.5, 0.3956], ["N", 0.1667, 0.8333, 0.3956], ["N", 0.0, 0.0, 0.3956], ["N", 0.1667, 0.3333, 0.3956], ["N", 0.3333, 0.6667, 0.3956], ["N", 0.3333, 0.1667, 0.3956], ["N", 0.5, 0.5, 0.3956], ["N", 0.6667, 0.8333, 0.3956], ["N", 0.5, 0.0, 0.3956], ["N", 0.6667, 0.3333, 0.3956], ["N", 0.8333, 0.6667, 0.3956], ["N", 0.8333, 0.1667, 0.3956], ["Ga", 0.0, 0.5, 0.3561], ["Ga", 0.1667, 0.8333, 0.3561], ["Ga", 0.0, 0.0, 0.3561], ["Ga", 0.1667, 0.3333, 0.3561], ["Ga", 0.3333, 0.6667, 0.3561], ["Ga", 0.3333, 0.1667, 0.3561], ["Ga", 0.5, 0.5, 0.3561], ["Ga", 0.6667, 0.8333, 0.3561], ["Ga", 0.5, 0.0, 0.3561], ["Ga", 0.6667, 0.3333, 0.3561], ["Ga", 0.8333, 0.6667, 0.3561], ["Ga", 0.8333, 0.1667, 0.3561], ["N", 0.1667, 0.6667, 0.3432], ["N", 0.3333, 1.0, 0.3432], ["N", 0.1667, 0.1667, 0.3432], ["N", 0.3333, 0.5, 0.3432], ["N", 0.5, 0.8333, 0.3432], ["N", 0.5, 0.3333, 0.3432], ["N", 0.6667, 0.6667, 0.3432], ["N", 0.8333, 1.0, 0.3432], ["N", 0.6667, 0.1667, 0.3432], ["N", 0.8333, 0.5, 0.3432], ["N", 0.0, 0.8333, 0.3432], ["N", 1.0, 0.3333, 0.3432], ["H", 0.3333, 1.0, 0.3227], ["H", 0.1667, 0.1667, 0.3227], ["H", 0.3333, 0.5, 0.3227], ["H", 0.5, 0.8333, 0.3227], ["H", 0.6667, 0.6667, 0.3227], ["H", 0.6667, 0.1667, 0.3227], ["H", 0.8333, 0.5, 0.3227], ["H", 0.0, 0.8333, 0.3227], ["H", 1.0, 0.3333, 0.3227], ["Ga", 0.0036, 0.5001, 0.9977], ["Ga", 0.1739, 0.8301, 0.0011], ["Ga", 0.0037, 0.9988, 0.0033], ["Ga", 0.1688, 0.333, 0.0005], ["Ga", 0.3328, 0.6604, 0.9999], ["Ga", 0.3354, 0.1719, 0.002], ["Ga", 0.5027, 0.5, 0.0003], ["Ga", 0.6703, 0.8354, 0.9986], ["Ga", 0.4993, 0.0029, 0.9999], ["Ga", 0.6716, 0.3366, 0.0009], ["Ga", 0.8342, 0.6651, 0.9964], ["Ga", 0.8404, 0.1665, 0.0009], ["N", 0.1693, 0.6631, 0.0134], ["N", 0.3356, 0.0022, 0.0135], ["N", 0.1684, 0.167, 0.0141], ["N", 0.337, 0.4987, 0.0143], ["N", 0.5007, 0.8352, 0.0107], ["N", 0.5061, 0.337, 0.014], ["N", 0.6695, 0.6694, 0.0118], ["N", 0.8341, 0.9982, 0.0142], ["N", 0.6697, 0.1653, 0.0119], ["N", 0.8368, 0.5018, 0.0122], ["N", 0.0042, 0.8292, 0.0123], ["N", 0.0024, 0.3334, 0.0131], ["Ga", 0.1666, 0.6651, 0.0522], ["Ga", 0.3334, 0.0, 0.0527], ["Ga", 0.1671, 0.1675, 0.053], ["Ga", 0.334, 0.4998, 0.0527], ["Ga", 0.5001, 0.8332, 0.0515], ["Ga", 0.5013, 0.3347, 0.0528], ["Ga", 0.6676, 0.6672, 0.0514], ["Ga", 0.8327, 0.9996, 0.0529], ["Ga", 0.6672, 0.1666, 0.0521], ["Ga", 0.8346, 0.5012, 0.0515], ["Ga", 0.9999, 0.8313, 0.0519], ["Ga", 0.0008, 0.3342, 0.0521], ["N", 0.0, 0.5, 0.0652], ["N", 0.1667, 0.8333, 0.0652], ["N", 0.0, 0.0, 0.0652], ["N", 0.1667, 0.3333, 0.0652], ["N", 0.3333, 0.6667, 0.0652], ["N", 0.3333, 0.1667, 0.0652], ["N", 0.5, 0.5, 0.0652], ["N", 0.6667, 0.8333, 0.0652], ["N", 0.5, 0.0, 0.0652], ["N", 0.6667, 0.3333, 0.0652], ["N", 0.8333, 0.6667, 0.0652], ["N", 0.8333, 0.1667, 0.0652], ["Ga", 0.0, 0.5, 0.1047], ["Ga", 0.1667, 0.8333, 0.1047], ["Ga", 0.0, 0.0, 0.1047], ["Ga", 0.1667, 0.3333, 0.1047], ["Ga", 0.3333, 0.6667, 0.1047], ["Ga", 0.3333, 0.1667, 0.1047], ["Ga", 0.5, 0.5, 0.1047], ["Ga", 0.6667, 0.8333, 0.1047], ["Ga", 0.5, 0.0, 0.1047], ["Ga", 0.6667, 0.3333, 0.1047], ["Ga", 0.8333, 0.6667, 0.1047], ["Ga", 0.8333, 0.1667, 0.1047], ["N", 0.1667, 0.6667, 0.1176], ["N", 0.3333, 1.0, 0.1176], ["N", 0.1667, 0.1667, 0.1176], ["N", 0.3333, 0.5, 0.1176], ["N", 0.5, 0.8333, 0.1176], ["N", 0.5, 0.3333, 0.1176], ["N", 0.6667, 0.6667, 0.1176], ["N", 0.8333, 1.0, 0.1176], ["N", 0.6667, 0.1667, 0.1176], ["N", 0.8333, 0.5, 0.1176], ["N", 0.0, 0.8333, 0.1176], ["N", 1.0, 0.3333, 0.1176], ["Ga", 0.1667, 0.6667, 0.157], ["Ga", 0.3333, 1.0, 0.157], ["Ga", 0.1667, 0.1667, 0.157], ["Ga", 0.3333, 0.5, 0.157], ["Ga", 0.5, 0.8333, 0.157], ["Ga", 0.5, 0.3333, 0.157], ["Ga", 0.6667, 0.6667, 0.157], ["Ga", 0.8333, 1.0, 0.157], ["Ga", 0.6667, 0.1667, 0.157], ["Ga", 0.8333, 0.5, 0.157], ["Ga", 0.0, 0.8333, 0.157], ["Ga", 1.0, 0.3333, 0.157], ["N", 0.0, 0.5, 0.1699], ["N", 0.1667, 0.8333, 0.1699], ["N", 0.0, 0.0, 0.1699], ["N", 0.1667, 0.3333, 0.1699], ["N", 0.3333, 0.6667, 0.1699], ["N", 0.3333, 0.1667, 0.1699], ["N", 0.5, 0.5, 0.1699], ["N", 0.6667, 0.8333, 0.1699], ["N", 0.5, 0.0, 0.1699], ["N", 0.6667, 0.3333, 0.1699], ["N", 0.8333, 0.6667, 0.1699], ["N", 0.8333, 0.1667, 0.1699], ["Ga", 0.0, 0.5, 0.2094], ["Ga", 0.1667, 0.8333, 0.2094], ["Ga", 0.0, 0.0, 0.2094], ["Ga", 0.1667, 0.3333, 0.2094], ["Ga", 0.3333, 0.6667, 0.2094], ["Ga", 0.3333, 0.1667, 0.2094], ["Ga", 0.5, 0.5, 0.2094], ["Ga", 0.6667, 0.8333, 0.2094], ["Ga", 0.5, 0.0, 0.2094], ["Ga", 0.6667, 0.3333, 0.2094], ["Ga", 0.8333, 0.6667, 0.2094], ["Ga", 0.8333, 0.1667, 0.2094], ["N", 0.1667, 0.6667, 0.2223], ["N", 0.3333, 1.0, 0.2223], ["N", 0.1667, 0.1667, 0.2223], ["N", 0.3333, 0.5, 0.2223], ["N", 0.5, 0.8333, 0.2223], ["N", 0.5, 0.3333, 0.2223], ["N", 0.6667, 0.6667, 0.2223], ["N", 0.8333, 1.0, 0.2223], ["N", 0.6667, 0.1667, 0.2223], ["N", 0.8333, 0.5, 0.2223], ["N", 0.0, 0.8333, 0.2223], ["N", 1.0, 0.3333, 0.2223], ["H", 0.3333, 1.0, 0.2428], ["H", 0.1667, 0.1667, 0.2428], ["H", 0.3333, 0.5, 0.2428], ["H", 0.5, 0.8333, 0.2428], ["H", 0.6667, 0.6667, 0.2428], ["H", 0.6667, 0.1667, 0.2428], ["H", 0.8333, 0.5, 0.2428], ["H", 0.0, 0.8333, 0.2428], ["H", 1.0, 0.3333, 0.2428], ["O", 0.3461, 0.6959, 0.6034], ["Si", 0.4438, 0.5513, 0.8973], ["O", 0.2155, 0.4026, 0.6591], ["Ca", 0.1207, 0.2547, 0.6997], ["O", 0.1662, 0.348, 0.8549], ["O", 0.894, 0.8203, 0.6518], ["O", 0.3186, 0.9349, 0.693], ["O", 0.5218, 0.8317, 0.6447], ["Si", 0.8608, 0.0097, 0.9539], ["O", 0.4466, 0.853, 0.7578], ["O", 0.2573, 0.9916, 0.925], ["O", 0.8601, 0.8604, 0.762], ["Ca", 0.9918, 0.3446, 0.8215], ["O", 0.9891, 0.9983, 0.9664], ["Si", 0.6922, 0.4837, 0.7378], ["Si", 0.6722, 0.132, 0.7892], ["O", 0.6978, 0.6344, 0.7296], ["Si", 0.8555, 0.3502, 0.6135], ["O", 0.7566, 0.4254, 0.7165], ["O", 0.9947, 0.4391, 0.9022], ["O", 0.058, 0.0903, 0.8794], ["O", 0.3736, 0.5932, 0.8723], ["O", 0.1551, 0.0358, 0.6443], ["O", 0.74, 0.3948, 0.8984], ["O", 0.2177, 0.5689, 0.8283], ["Si", 0.8903, 0.4427, 0.8806], ["O", 0.6511, 0.4314, 0.8112], ["Ca", 0.9894, 0.1936, 0.632], ["O", 0.201, 0.3467, 0.9644], ["O", 0.2906, 0.4405, 0.7654], ["O", 0.5026, 0.0556, 0.7911], ["Ca", 0.7182, 0.103, 0.8588], ["O", 0.6502, 0.3108, 0.9631], ["O", 0.3641, 0.1977, 0.9659], ["O", 0.6251, 0.8217, 0.5998], ["O", 0.0594, 0.7147, 0.9118], ["O", 0.9198, 0.3606, 0.6428], ["Si", 0.3676, 0.9298, 0.7745], ["Ca", 0.1643, 0.5471, 0.636], ["O", 0.8538, 0.3339, 0.8566], ["Ca", 0.662, 0.5446, 0.9299], ["O", 0.1773, 0.3451, 0.6044], ["O", 0.2628, 0.8045, 0.7935], ["Ca", 0.3632, 0.649, 0.7902], ["O", 0.5772, 0.681, 0.911], ["Si", 0.7803, 0.4475, 0.7934], ["O", 0.7112, 0.3437, 0.6042], ["Si", 0.3227, 0.9135, 0.9411], ["O", 0.9809, 0.081, 0.6712], ["Ca", 0.2876, 0.0584, 0.8818], ["Si", 0.1305, 0.3193, 0.7558], ["O", 0.8783, 0.9991, 0.9215], ["Si", 0.1295, 0.1832, 0.851], ["O", 0.3629, 0.3691, 0.6946], ["Ca", 0.4757, 0.4289, 0.7873], ["O", 0.5792, 0.0282, 0.7176], ["O", 0.529, 0.3763, 0.745], ["Si", 0.3741, 0.4884, 0.6736], ["Ca", 0.4395, 0.526, 0.7292], ["O", 0.5304, 0.178, 0.8696], ["O", 0.2054, 0.8208, 0.9643], ["Si", 0.0179, 0.7502, 0.8836], ["O", 0.0141, 0.1255, 0.8279], ["Ca", 0.5088, 0.3623, 0.8495], ["Si", 0.6115, 0.228, 0.8978], ["Ca", 0.6018, 0.8879, 0.9178], ["O", 0.335, 0.625, 0.9638], ["Ca", 0.0781, 0.9309, 0.7412], ["O", 0.7899, 0.6585, 0.6031], ["O", 0.4714, 0.0355, 0.9596], ["Si", 0.3366, 0.4846, 0.9533], ["Ca", 0.9595, 0.6806, 0.6307], ["O", 0.3762, 0.8293, 0.9237], ["Ca", 0.3295, 0.3163, 0.6298], ["O", 0.4904, 0.4405, 0.8891], ["O", 0.4063, 0.492, 0.8254], ["O", 0.0034, 0.4899, 0.962], ["O", 0.9343, 0.5148, 0.8057], ["O", 0.7522, 0.1154, 0.8143], ["Ca", 0.4634, 0.8519, 0.6858], ["O", 0.3181, 0.4872, 0.9207], ["O", 0.2764, 0.1878, 0.8476], ["Si", 0.015, 0.9585, 0.6657], ["O", 0.8611, 0.1515, 0.9632], ["Ca", 0.6744, 0.7198, 0.635], ["O", 0.7093, 0.0517, 0.7648], ["O", 0.796, 0.5346, 0.7648], ["O", 0.0769, 0.92, 0.6922], ["O", 0.1188, 0.7168, 0.6646], ["O", 0.678, 0.1328, 0.9062], ["Si", 0.4955, 0.8376, 0.6134], ["Ca", 0.8553, 0.3189, 0.9373], ["Si", 0.1547, 0.8159, 0.6915], ["O", 0.4027, 0.6241, 0.6907], ["O", 0.9869, 0.5039, 0.6011], ["O", 0.6483, 0.8387, 0.732], ["O", 0.93, 0.5975, 0.8675], ["Ca", 0.9033, 0.0525, 0.7895], ["O", 0.0202, 0.0217, 0.601], ["Ca", 0.1659, 0.6033, 0.9292], ["O", 0.8285, 0.668, 0.9602], ["Si", 0.5989, 0.9476, 0.7421], ["Si", 0.7055, 0.7525, 0.7515], ["O", 0.8517, 0.2107, 0.6002], ["Si", 0.2955, 0.5015, 0.8454], ["Si", 0.9038, 0.9651, 0.8898], ["O", 0.4858, 0.4974, 0.9624], ["O", 0.1232, 0.1753, 0.7437], ["O", 0.0213, 0.2822, 0.78], ["O", 0.3076, 0.0021, 0.7544], ["Ca", 0.9734, 0.5084, 0.7326], ["O", 0.1378, 0.8484, 0.8626], ["O", 0.7358, 0.2923, 0.7803], ["Si", 0.1524, 0.0075, 0.6121], ["O", 0.7697, 0.9476, 0.8749], ["O", 0.9223, 0.8249, 0.8923], ["Ca", 0.1087, 0.6979, 0.8275], ["O", 0.0944, 0.3908, 0.73], ["Si", 0.4936, 0.1969, 0.9525], ["Ca", 0.457, 0.1445, 0.7208], ["O", 0.4834, 0.5179, 0.6488], ["O", 0.1375, 0.8589, 0.6029], ["O", 0.7042, 0.8823, 0.9617], ["O", 0.5745, 0.663, 0.7718], ["O", 0.5037, 0.2277, 0.9205], ["O", 0.0902, 0.7332, 0.7196], ["O", 0.4964, 0.9743, 0.6015], ["Ca", 0.0249, 0.8419, 0.9416], ["O", 0.3001, 0.1393, 0.6012]]}, "structure_after_r2scan": {"lattice_angstrom": [[9.567, 5.524, 0.0], [-9.567, 5.524, 0.0], [0.0, 0.0, 49.616]], "sites_fractional": [["Ga", 0.9992, 0.5025, 0.5639], ["Ga", 0.1614, 0.8338, 0.5656], ["Ga", 0.9971, 0.0008, 0.5645], ["Ga", 0.164, 0.3325, 0.5679], ["Ga", 0.3327, 0.6703, 0.566], ["Ga", 0.3274, 0.1621, 0.5646], ["Ga", 0.5002, 0.5032, 0.5592], ["Ga", 0.661, 0.8331, 0.5642], ["Ga", 0.4986, 0.9987, 0.5659], ["Ga", 0.6739, 0.3362, 0.5681], ["Ga", 0.8261, 0.6651, 0.5678], ["Ga", 0.8328, 0.1699, 0.5645], ["N", 0.1664, 0.6701, 0.5531], ["N", 0.3313, 0.9982, 0.5526], ["N", 0.1654, 0.169, 0.5519], ["N", 0.3311, 0.5014, 0.5531], ["N", 0.496, 0.8331, 0.5511], ["N", 0.501, 0.3328, 0.5551], ["N", 0.6653, 0.6692, 0.5514], ["N", 0.8304, 0.0009, 0.5529], ["N", 0.6636, 0.1674, 0.5528], ["N", 0.8312, 0.5022, 0.5524], ["N", 0.9938, 0.8314, 0.5526], ["N", 0.0024, 0.3363, 0.552], ["Ga", 0.1668, 0.6676, 0.5134], ["Ga", 0.3332, 0.9988, 0.5133], ["Ga", 0.1661, 0.1674, 0.5132], ["Ga", 0.3307, 0.5, 0.513], ["Ga", 0.4992, 0.8335, 0.5128], ["Ga", 0.5009, 0.3315, 0.5132], ["Ga", 0.6689, 0.6688, 0.5123], ["Ga", 0.8333, 0.0005, 0.5132], ["Ga", 0.666, 0.1666, 0.5136], ["Ga", 0.8328, 0.5006, 0.5135], ["Ga", 0.9988, 0.8325, 0.5135], ["Ga", 0.0009, 0.3338, 0.5132], ["N", 0.0, 0.5, 0.5002], ["N", 0.1667, 0.8333, 0.5002], ["N", 0.0, 0.0, 0.5002], ["N", 0.1667, 0.3333, 0.5002], ["N", 0.3333, 0.6667, 0.5002], ["N", 0.3333, 0.1667, 0.5002], ["N", 0.5, 0.5, 0.5002], ["N", 0.6667, 0.8333, 0.5002], ["N", 0.5, 0.0, 0.5002], ["N", 0.6667, 0.3333, 0.5002], ["N", 0.8333, 0.6667, 0.5002], ["N", 0.8333, 0.1667, 0.5002], ["Ga", 0.0, 0.5, 0.4608], ["Ga", 0.1667, 0.8333, 0.4608], ["Ga", 0.0, 0.0, 0.4608], ["Ga", 0.1667, 0.3333, 0.4608], ["Ga", 0.3333, 0.6667, 0.4608], ["Ga", 0.3333, 0.1667, 0.4608], ["Ga", 0.5, 0.5, 0.4608], ["Ga", 0.6667, 0.8333, 0.4608], ["Ga", 0.5, 0.0, 0.4608], ["Ga", 0.6667, 0.3333, 0.4608], ["Ga", 0.8333, 0.6667, 0.4608], ["Ga", 0.8333, 0.1667, 0.4608], ["N", 0.1667, 0.6667, 0.4479], ["N", 0.3333, 1.0, 0.4479], ["N", 0.1667, 0.1667, 0.4479], ["N", 0.3333, 0.5, 0.4479], ["N", 0.5, 0.8333, 0.4479], ["N", 0.5, 0.3333, 0.4479], ["N", 0.6667, 0.6667, 0.4479], ["N", 0.8333, 1.0, 0.4479], ["N", 0.6667, 0.1667, 0.4479], ["N", 0.8333, 0.5, 0.4479], ["N", 0.0, 0.8333, 0.4479], ["N", 1.0, 0.3333, 0.4479], ["Ga", 0.1667, 0.6667, 0.4085], ["Ga", 0.3333, 1.0, 0.4085], ["Ga", 0.1667, 0.1667, 0.4085], ["Ga", 0.3333, 0.5, 0.4085], ["Ga", 0.5, 0.8333, 0.4085], ["Ga", 0.5, 0.3333, 0.4085], ["Ga", 0.6667, 0.6667, 0.4085], ["Ga", 0.8333, 1.0, 0.4085], ["Ga", 0.6667, 0.1667, 0.4085], ["Ga", 0.8333, 0.5, 0.4085], ["Ga", 0.0, 0.8333, 0.4085], ["Ga", 1.0, 0.3333, 0.4085], ["N", 0.0, 0.5, 0.3956], ["N", 0.1667, 0.8333, 0.3956], ["N", 0.0, 0.0, 0.3956], ["N", 0.1667, 0.3333, 0.3956], ["N", 0.3333, 0.6667, 0.3956], ["N", 0.3333, 0.1667, 0.3956], ["N", 0.5, 0.5, 0.3956], ["N", 0.6667, 0.8333, 0.3956], ["N", 0.5, 0.0, 0.3956], ["N", 0.6667, 0.3333, 0.3956], ["N", 0.8333, 0.6667, 0.3956], ["N", 0.8333, 0.1667, 0.3956], ["Ga", 0.0, 0.5, 0.3561], ["Ga", 0.1667, 0.8333, 0.3561], ["Ga", 0.0, 0.0, 0.3561], ["Ga", 0.1667, 0.3333, 0.3561], ["Ga", 0.3333, 0.6667, 0.3561], ["Ga", 0.3333, 0.1667, 0.3561], ["Ga", 0.5, 0.5, 0.3561], ["Ga", 0.6667, 0.8333, 0.3561], ["Ga", 0.5, 0.0, 0.3561], ["Ga", 0.6667, 0.3333, 0.3561], ["Ga", 0.8333, 0.6667, 0.3561], ["Ga", 0.8333, 0.1667, 0.3561], ["N", 0.1667, 0.6667, 0.3432], ["N", 0.3333, 1.0, 0.3432], ["N", 0.1667, 0.1667, 0.3432], ["N", 0.3333, 0.5, 0.3432], ["N", 0.5, 0.8333, 0.3432], ["N", 0.5, 0.3333, 0.3432], ["N", 0.6667, 0.6667, 0.3432], ["N", 0.8333, 1.0, 0.3432], ["N", 0.6667, 0.1667, 0.3432], ["N", 0.8333, 0.5, 0.3432], ["N", 0.0, 0.8333, 0.3432], ["N", 1.0, 0.3333, 0.3432], ["H", 0.3333, 1.0, 0.3227], ["H", 0.1667, 0.1667, 0.3227], ["H", 0.3333, 0.5, 0.3227], ["H", 0.5, 0.8333, 0.3227], ["H", 0.6667, 0.6667, 0.3227], ["H", 0.6667, 0.1667, 0.3227], ["H", 0.8333, 0.5, 0.3227], ["H", 0.0, 0.8333, 0.3227], ["H", 1.0, 0.3333, 0.3227], ["Ga", 0.0022, 0.4989, 0.9977], ["Ga", 0.1726, 0.8292, 0.0009], ["Ga", 0.0031, 0.998, 0.0033], ["Ga", 0.1681, 0.3323, 0.0007], ["Ga", 0.3317, 0.6593, 0.9998], ["Ga", 0.3346, 0.171, 0.0022], ["Ga", 0.5018, 0.4995, 0.0002], ["Ga", 0.6696, 0.8348, 0.9987], ["Ga", 0.4982, 0.0017, 0.0001], ["Ga", 0.6702, 0.3354, 0.0009], ["Ga", 0.833, 0.6642, 0.9965], ["Ga", 0.8398, 0.165, 0.0006], ["N", 0.1686, 0.6625, 0.0132], ["N", 0.3348, 0.0012, 0.0135], ["N", 0.1677, 0.1663, 0.0142], ["N", 0.3366, 0.4983, 0.0143], ["N", 0.5, 0.8342, 0.0107], ["N", 0.5054, 0.3366, 0.014], ["N", 0.6686, 0.6689, 0.0118], ["N", 0.8336, 0.9975, 0.0142], ["N", 0.6693, 0.1644, 0.0118], ["N", 0.8357, 0.5008, 0.0122], ["N", 0.0034, 0.8285, 0.0123], ["N", 0.0014, 0.3322, 0.0131], ["Ga", 0.1664, 0.665, 0.0521], ["Ga", 0.3332, 0.9999, 0.0526], ["Ga", 0.167, 0.1675, 0.053], ["Ga", 0.334, 0.4998, 0.0527], ["Ga", 0.5, 0.8331, 0.0515], ["Ga", 0.5013, 0.3349, 0.0527], ["Ga", 0.6674, 0.667, 0.0514], ["Ga", 0.8327, 0.9996, 0.0528], ["Ga", 0.6672, 0.1665, 0.052], ["Ga", 0.8344, 0.5011, 0.0515], ["Ga", 0.9998, 0.8311, 0.0519], ["Ga", 0.0005, 0.334, 0.052], ["N", 0.0, 0.5, 0.0652], ["N", 0.1667, 0.8333, 0.0652], ["N", 0.0, 0.0, 0.0652], ["N", 0.1667, 0.3333, 0.0652], ["N", 0.3333, 0.6667, 0.0652], ["N", 0.3333, 0.1667, 0.0652], ["N", 0.5, 0.5, 0.0652], ["N", 0.6667, 0.8333, 0.0652], ["N", 0.5, 0.0, 0.0652], ["N", 0.6667, 0.3333, 0.0652], ["N", 0.8333, 0.6667, 0.0652], ["N", 0.8333, 0.1667, 0.0652], ["Ga", 0.0, 0.5, 0.1047], ["Ga", 0.1667, 0.8333, 0.1047], ["Ga", 0.0, 0.0, 0.1047], ["Ga", 0.1667, 0.3333, 0.1047], ["Ga", 0.3333, 0.6667, 0.1047], ["Ga", 0.3333, 0.1667, 0.1047], ["Ga", 0.5, 0.5, 0.1047], ["Ga", 0.6667, 0.8333, 0.1047], ["Ga", 0.5, 0.0, 0.1047], ["Ga", 0.6667, 0.3333, 0.1047], ["Ga", 0.8333, 0.6667, 0.1047], ["Ga", 0.8333, 0.1667, 0.1047], ["N", 0.1667, 0.6667, 0.1176], ["N", 0.3333, 1.0, 0.1176], ["N", 0.1667, 0.1667, 0.1176], ["N", 0.3333, 0.5, 0.1176], ["N", 0.5, 0.8333, 0.1176], ["N", 0.5, 0.3333, 0.1176], ["N", 0.6667, 0.6667, 0.1176], ["N", 0.8333, 1.0, 0.1176], ["N", 0.6667, 0.1667, 0.1176], ["N", 0.8333, 0.5, 0.1176], ["N", 0.0, 0.8333, 0.1176], ["N", 1.0, 0.3333, 0.1176], ["Ga", 0.1667, 0.6667, 0.157], ["Ga", 0.3333, 1.0, 0.157], ["Ga", 0.1667, 0.1667, 0.157], ["Ga", 0.3333, 0.5, 0.157], ["Ga", 0.5, 0.8333, 0.157], ["Ga", 0.5, 0.3333, 0.157], ["Ga", 0.6667, 0.6667, 0.157], ["Ga", 0.8333, 1.0, 0.157], ["Ga", 0.6667, 0.1667, 0.157], ["Ga", 0.8333, 0.5, 0.157], ["Ga", 0.0, 0.8333, 0.157], ["Ga", 1.0, 0.3333, 0.157], ["N", 0.0, 0.5, 0.1699], ["N", 0.1667, 0.8333, 0.1699], ["N", 0.0, 0.0, 0.1699], ["N", 0.1667, 0.3333, 0.1699], ["N", 0.3333, 0.6667, 0.1699], ["N", 0.3333, 0.1667, 0.1699], ["N", 0.5, 0.5, 0.1699], ["N", 0.6667, 0.8333, 0.1699], ["N", 0.5, 0.0, 0.1699], ["N", 0.6667, 0.3333, 0.1699], ["N", 0.8333, 0.6667, 0.1699], ["N", 0.8333, 0.1667, 0.1699], ["Ga", 0.0, 0.5, 0.2094], ["Ga", 0.1667, 0.8333, 0.2094], ["Ga", 0.0, 0.0, 0.2094], ["Ga", 0.1667, 0.3333, 0.2094], ["Ga", 0.3333, 0.6667, 0.2094], ["Ga", 0.3333, 0.1667, 0.2094], ["Ga", 0.5, 0.5, 0.2094], ["Ga", 0.6667, 0.8333, 0.2094], ["Ga", 0.5, 0.0, 0.2094], ["Ga", 0.6667, 0.3333, 0.2094], ["Ga", 0.8333, 0.6667, 0.2094], ["Ga", 0.8333, 0.1667, 0.2094], ["N", 0.1667, 0.6667, 0.2223], ["N", 0.3333, 1.0, 0.2223], ["N", 0.1667, 0.1667, 0.2223], ["N", 0.3333, 0.5, 0.2223], ["N", 0.5, 0.8333, 0.2223], ["N", 0.5, 0.3333, 0.2223], ["N", 0.6667, 0.6667, 0.2223], ["N", 0.8333, 1.0, 0.2223], ["N", 0.6667, 0.1667, 0.2223], ["N", 0.8333, 0.5, 0.2223], ["N", 0.0, 0.8333, 0.2223], ["N", 1.0, 0.3333, 0.2223], ["H", 0.3333, 1.0, 0.2428], ["H", 0.1667, 0.1667, 0.2428], ["H", 0.3333, 0.5, 0.2428], ["H", 0.5, 0.8333, 0.2428], ["H", 0.6667, 0.6667, 0.2428], ["H", 0.6667, 0.1667, 0.2428], ["H", 0.8333, 0.5, 0.2428], ["H", 0.0, 0.8333, 0.2428], ["H", 1.0, 0.3333, 0.2428], ["O", 0.3435, 0.6904, 0.6033], ["Si", 0.438, 0.5438, 0.8971], ["O", 0.2066, 0.3822, 0.659], ["Ca", 0.1153, 0.2279, 0.7007], ["O", 0.1575, 0.3298, 0.8549], ["O", 0.8901, 0.8047, 0.652], ["O", 0.3128, 0.9175, 0.6944], ["O", 0.5148, 0.8184, 0.645], ["Si", 0.8599, 0.0059, 0.9533], ["O", 0.4392, 0.8299, 0.7577], ["O", 0.2522, 0.988, 0.9249], ["O", 0.8535, 0.8348, 0.7619], ["Ca", 0.9806, 0.3241, 0.8216], ["O", 0.9873, 0.9949, 0.9665], ["Si", 0.6788, 0.4581, 0.7375], ["Si", 0.6648, 0.1067, 0.7899], ["O", 0.6886, 0.6102, 0.7291], ["Si", 0.8585, 0.3459, 0.6138], ["O", 0.7384, 0.3947, 0.7161], ["O", 0.9904, 0.4328, 0.9023], ["O", 0.0472, 0.0727, 0.8775], ["O", 0.3635, 0.5792, 0.8719], ["O", 0.1522, 0.0215, 0.6447], ["O", 0.7347, 0.3848, 0.8986], ["O", 0.2047, 0.5498, 0.8284], ["Si", 0.8832, 0.4296, 0.8805], ["O", 0.6363, 0.4074, 0.8104], ["Ca", 0.9951, 0.1941, 0.6335], ["O", 0.1989, 0.3448, 0.9647], ["O", 0.2785, 0.4213, 0.7653], ["O", 0.495, 0.0221, 0.7932], ["Ca", 0.6982, 0.0871, 0.8586], ["O", 0.6465, 0.3068, 0.9633], ["O", 0.3616, 0.1954, 0.9662], ["O", 0.6221, 0.8128, 0.6002], ["O", 0.051, 0.7086, 0.9111], ["O", 0.9206, 0.3585, 0.6434], ["Si", 0.3609, 0.906, 0.7748], ["Ca", 0.168, 0.5438, 0.6375], ["O", 0.8454, 0.3162, 0.8573], ["Ca", 0.6601, 0.5437, 0.9294], ["O", 0.1809, 0.3405, 0.6042], ["O", 0.2508, 0.7787, 0.7928], ["Ca", 0.3537, 0.627, 0.7908], ["O", 0.5696, 0.6757, 0.9108], ["Si", 0.7653, 0.4209, 0.7929], ["O", 0.7139, 0.3392, 0.6046], ["Si", 0.318, 0.9106, 0.9411], ["O", 0.9743, 0.0648, 0.6709], ["Ca", 0.2815, 0.0397, 0.8808], ["Si", 0.1182, 0.304, 0.7557], ["O", 0.8784, 0.9889, 0.9212], ["Si", 0.1268, 0.1677, 0.8498], ["O", 0.3555, 0.3527, 0.695], ["Ca", 0.4582, 0.4021, 0.7874], ["O", 0.5771, 0.0086, 0.7182], ["O", 0.516, 0.3537, 0.7452], ["Si", 0.3637, 0.4703, 0.674], ["Ca", 0.4302, 0.5099, 0.7296], ["O", 0.5257, 0.1661, 0.8701], ["O", 0.2004, 0.8183, 0.9641], ["Si", 0.0053, 0.7367, 0.8825], ["O", 0.0229, 0.112, 0.8248], ["Ca", 0.5062, 0.354, 0.85], ["Si", 0.606, 0.2188, 0.8984], ["Ca", 0.596, 0.882, 0.9183], ["O", 0.3314, 0.6224, 0.9637], ["Ca", 0.0731, 0.9061, 0.742], ["O", 0.7844, 0.6487, 0.603], ["O", 0.4657, 0.0313, 0.9596], ["Si", 0.3338, 0.4822, 0.9533], ["Ca", 0.953, 0.6653, 0.6308], ["O", 0.3703, 0.8257, 0.9234], ["Ca", 0.3301, 0.3075, 0.6295], ["O", 0.4889, 0.4358, 0.8894], ["O", 0.3958, 0.4763, 0.8253], ["O", 0.9994, 0.4865, 0.962], ["O", 0.9171, 0.4883, 0.8061], ["O", 0.7517, 0.0998, 0.8148], ["Ca", 0.4569, 0.835, 0.6866], ["O", 0.3138, 0.4818, 0.9207], ["O", 0.2762, 0.1764, 0.8481], ["Si", 0.0108, 0.9437, 0.6656], ["O", 0.8604, 0.1478, 0.9628], ["Ca", 0.6696, 0.7083, 0.6354], ["O", 0.7012, 0.025, 0.7657], ["O", 0.7848, 0.5075, 0.7641], ["O", 0.0731, 0.9068, 0.6924], ["O", 0.1154, 0.7047, 0.6645], ["O", 0.6715, 0.1239, 0.9076], ["Si", 0.493, 0.83, 0.6137], ["Ca", 0.8515, 0.3145, 0.9373], ["Si", 0.1492, 0.8008, 0.6918], ["O", 0.3868, 0.6047, 0.6909], ["O", 0.9896, 0.4991, 0.6013], ["O", 0.6412, 0.8148, 0.7321], ["O", 0.9192, 0.5824, 0.867], ["Ca", 0.9088, 0.0418, 0.7867], ["O", 0.0198, 0.0153, 0.6016], ["Ca", 0.1608, 0.5995, 0.9288], ["O", 0.8256, 0.6661, 0.9603], ["Si", 0.5927, 0.924, 0.7425], ["Si", 0.6983, 0.7278, 0.7515], ["O", 0.8562, 0.2068, 0.6008], ["Si", 0.2843, 0.4844, 0.8454], ["Si", 0.8938, 0.9526, 0.8889], ["O", 0.4838, 0.4965, 0.9625], ["O", 0.1041, 0.1527, 0.7459], ["O", 0.0065, 0.2741, 0.7789], ["O", 0.3064, 0.985, 0.7553], ["Ca", 0.9609, 0.4835, 0.7305], ["O", 0.1248, 0.8327, 0.8613], ["O", 0.7166, 0.2638, 0.7801], ["Si", 0.1503, 0.9977, 0.6124], ["O", 0.7581, 0.9395, 0.8754], ["O", 0.9063, 0.8086, 0.8908], ["Ca", 0.0931, 0.6771, 0.8265], ["O", 0.0872, 0.371, 0.7286], ["Si", 0.4898, 0.1933, 0.9526], ["Ca", 0.459, 0.1289, 0.7216], ["O", 0.4764, 0.5057, 0.6495], ["O", 0.1342, 0.8489, 0.6029], ["O", 0.703, 0.8799, 0.9617], ["O", 0.5664, 0.6375, 0.7715], ["O", 0.4988, 0.2217, 0.9206], ["O", 0.0795, 0.7138, 0.7193], ["O", 0.4978, 0.9693, 0.602], ["Ca", 0.0193, 0.8392, 0.9405], ["O", 0.2984, 0.1295, 0.6015]]}, "definitions": "The barrier for holes is the channel's valence edge less the insulator's, and that for electrons is the insulator's conduction edge less the channel's. By our own rule, the glass's valence edge passes over one filled level for every 20 anions, which in oxides usually puts it 0.2 to 0.7 eV under the highest, and with nitrogen can put it further. Its conduction edge passes over up to as many empty levels that are spread over fewer than ten atoms.", "run_times": ["r²SCAN and HSE06 on the channel's crystal (4 atoms): 11 s on 16 vCPUs (Intel Xeon).", "melt, quench and vibrations of the glass with PET-MAD, 6 runs (115 atoms): 2,171 to 2,565 s each on 4 vCPUs (AMD EPYC).", "r²SCAN relaxation of the glass in the DFT code, 6 runs (115 atoms): 167 to 772 s each on 16 vCPUs (AMD EPYC, Intel Xeon).", "levels of the glass in the DFT code, once with HSE06 and twice with dielectric-dependent PBE0, 6 runs (115 atoms): 275 to 864 s each on 16 vCPUs (AMD EPYC, Intel Xeon).", "melt and quench of the insulator on the channel with PET-MAD, 10 runs (297 atoms): 1,211 to 1,948 s each on 16 vCPUs (AMD EPYC).", "r²SCAN relaxation of the stack in the DFT code, 10 runs (387 atoms): 378 to 1,116 s each on 16 vCPUs (AMD EPYC, Intel Xeon)."]}